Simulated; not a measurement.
{"formula": "K6Pb2O5", "space_group": "P-1", "property": "relaxed structure and formation energy", "method": {"name": "r²SCAN", "program": "dft", "known_error": "On oxides and halides in our tests, it missed measured formation enthalpies by 0.07 eV per atom and volumes by 1% on average. Its competing phases and elements may have used any of our builds. Put on one zero, their energies agreed within 0.13 meV per atom in nine of ten, but about one magnetic run in fifty ended in another state."}, "notes": ["A learned potential took the relaxation's first steps, and DFT finished it. No distortion of lower symmetry was looked for, except any that an order of spins or orbitals brings, so the crystal may be unstable against one.", "The values with spin–orbit coupling rest on a further run, with no atom moved. All the others leave it out. In our tests on four compounds of Pb, formation energies lay 0.12 eV per atom below measured enthalpies on average without the coupling, and 0.03 below with it.", "The hull is built from a list of measured and predicted phases of these elements, in the same method. Most of those were relaxed by a learned potential and then loosely by DFT, which in a few left the potential's cell as it was.", "Without spin–orbit coupling, which lowers free atoms of Tl, Pb, Bi and Po, the cohesive energy is too high.", "A label such as K1 counts that element's sites, in the structure's order.", "The formation energy is relative to bcc K, fcc Pb and O₂ molecules.", "Our list of phases has no other structure of this formula, so none was compared.", "The gap in r²SCAN is typically 20 to 30% too narrow, by our tests."], "values": {"formation_energy_eV_per_atom": -1.393, "energy_above_hull_meV_per_atom": 0, "cohesive_energy_eV_per_atom": 3.31, "band_gap_eV": 2.53, "gap_is_direct": false, "least_direct_gap_eV": 2.55, "density_g_per_cm3": 4.09, "volume_Å3_per_atom": 22.76, "magnetic_order": "none", "formation_energy_with_spin_orbit_eV_per_atom": -1.37, "band_gap_with_spin_orbit_eV": 2.53, "least_direct_gap_with_spin_orbit_eV": 2.55, "dimensions_of_bonding": 3, "is_polar": false, "nearest_neighbours_Å": {"Pb–O": 2.15, "K–O": 2.58}, "neighbours": {"K1": "5 O at 2.67 to 3.04 Å [distorted KO₅ square pyramid]", "K2": "3 O (1 at 2.58, 1 at 2.66 and 1 at 2.67 Å) [KO₃, with angles of 78, 98 and 167°]", "K3, K4 and K5": "4 O at 2.63 to 2.78 Å [KO₄, with angles of 75 to 171°]", "K6": "4 O at 2.60 to 2.87 Å [KO₄, with angles of 77 to 163°]", "Pb1 and Pb2": "3 O at 2.15 to 2.28 Å [PbO₃ trigonal pyramid]", "O1, O2, O4 and O5": "1 Pb at 2.15 to 2.16 Å and 5 K at 2.58 to 2.87 Å", "O3": "2 Pb at 2.27 and 2.28 Å (103° apart) and 4 K (2 at 2.67, 1 at 2.73 and 1 at 3.04 Å)"}, "shortest_distances_of_other_pairs_Å": {"K–K": 3.43, "K–Pb": 3.47, "Pb–Pb": 3.56}, "lowest_mixture_of_other_formulas": [{"formula": "K4PbO3", "space_group": "Pbca", "share_of_atoms": 0.615, "formation_energy_eV_per_atom": -1.366, "structure_is_from": "the Materials Project"}, {"formula": "K2PbO2", "space_group": "P-1", "share_of_atoms": 0.385, "formation_energy_eV_per_atom": -1.412, "structure_is_from": "the Materials Project"}], "energy_above_that_mixture_meV_per_atom": -10}, "structure": {"cell": {"a": 6.408, "b": 7.6, "c": 12.455, "alpha": 78.82, "beta": 84.11, "gamma": 87.73}, "sites": [["K", "2i", 0.0678, 0.3928, 0.1349], ["K", "2i", 0.0906, 0.8672, 0.1246], ["K", "2i", 0.185, 0.0507, 0.3771], ["K", "2i", 0.1958, 0.5122, 0.378], ["K", "2i", 0.2771, 0.7005, 0.6254], ["K", "2i", 0.4198, 0.407, 0.8835], ["Pb", "2i", 0.2569, 0.2103, 0.6363], ["Pb", "2i", 0.4116, 0.8704, 0.8543], ["O", "2i", 0.0147, 0.242, 0.5265], ["O", "2i", 0.1173, 0.3827, 0.743], ["O", "2i", 0.1467, 0.9483, 0.7446], ["O", "2i", 0.245, 0.6735, 0.9777], ["O", "2i", 0.4212, 0.3067, 0.2422]], "relaxed_in": "r²SCAN", "before_relaxation": {"source": "a calculated one from the Materials Project", "space_group": "P-1", "cell": {"a": 6.406, "b": 7.607, "c": 12.454, "alpha": 78.85, "beta": 84.13, "gamma": 87.78}, "sites": [["K", "2i", 0.0667, 0.3925, 0.1347], ["K", "2i", 0.0901, 0.8672, 0.1247], ["K", "2i", 0.184, 0.0508, 0.377], ["K", "2i", 0.1953, 0.5122, 0.3778], ["K", "2i", 0.2782, 0.7006, 0.6253], ["K", "2i", 0.4208, 0.4072, 0.8835], ["Pb", "2i", 0.2589, 0.2104, 0.636], ["Pb", "2i", 0.4131, 0.8713, 0.8548], ["O", "2i", 0.0152, 0.2422, 0.5264], ["O", "2i", 0.1196, 0.3831, 0.743], ["O", "2i", 0.1477, 0.9485, 0.7447], ["O", "2i", 0.2458, 0.674, 0.9781], ["O", "2i", 0.4194, 0.3059, 0.242]]}}, "notes_on_the_results": {"notes": ["Through its 3 O, each Pb shares a corner with 1 Pb (Pb–O–Pb 103°). That count leaves out K.", "The relaxed crystal is itself among the listed phases, one from the Materials Project, and the Materials Project or the COD lists a sample in its space group.", "No moments survive from a start with parallel spins.", "The band gap is indirect, from the zone-boundary point k = (0.5, 0.5, 0) to the zone-boundary point k = (0.5, 0, 0). The least direct gap lies at the zone-boundary point k = (0.5, 0, 0). Here k is in the reciprocal axes of the conventional cell."]}, "run_times": {"relaxation_and_ground_state": ["The learned potential PET-MAD, first guess at the structure, which DFT may not use (26 atoms): 14 s on 4 vCPUs (AMD EPYC).", "r²SCAN single point, 2 runs (26 atoms): 27 s (12 k-points) and 33 s (18 k-points, spin-polarised) on 4 vCPUs (Intel Xeon).", "r²SCAN single point (26 atoms, 80 k-points): 18 s on 16 vCPUs (AMD EPYC).", "r²SCAN relaxation (26 atoms, 18 k-points, 5 steps): 25 s on 4 vCPUs (AMD EPYC 9R45).", "r²SCAN single point with band energies, 2 runs (26 atoms, 18 k-points): 14 s (bands at 46 k-points) and 41 s (bands at 104 k-points) on 16 vCPUs (AMD EPYC).", "r²SCAN single point with band energies (26 atoms, 18 k-points, bands at 30 k-points): 33 s on 4 vCPUs (AMD EPYC 9R45).", "r²SCAN+SOC single point with band energies (26 atoms, 12 k-points, bands at 10 k-points): 3 s on one H100 GPU.", "Together these used 28 vCPU-minutes and 3 s of an H100."]}}